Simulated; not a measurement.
{"formula": "NiP4", "space_group": "C2/m", "property": "Bader charges", "method": {"name": "r²SCAN, with Bader's analysis of the density", "program": "our DFT code", "known_error": "In our tests on over 100 crystals, our DFT code's and VASP's mean charges of an element differed by 0.01 e in the median, and by about 0.3 e at most, in perchlorates, where our DFT code's match a calculation with all the electrons."}, "notes": ["Sites are numbered by element in the order of the structure's list, and are given only where an element's atoms differ by 0.05 e or more.", "A Bader charge is not an oxidation state: in a salt it's usually smaller, and in an alloy it also counts how the atoms share the space.", "Our own script averages the atoms' charges, and gives any maximum of the density on a bond between two like atoms of a non-metal or metalloid to those atoms.", "Electrons between the atoms, as in an electride, count as an atom's unless the density has a maximum there."], "structure": {"cell": {"a": 9.691, "b": 3.616, "c": 4.724, "beta": 110.44}, "sites": [["Ni", "2a", 0, 0, 0], ["P", "4i", 0.2279, 0, 0.3435], ["P", "4i", 0.4373, 0, 0.2553]], "relaxed_in": "r²SCAN", "starting_structure": "a calculated one from the Alexandria database"}, "values": {"mean_charges_e": {"Ni": 0.27, "P": -0.07}, "charges_of_unlike_sites_e": {"P1": -0.03, "P2": -0.1}, "mean_basin_volumes_Å3": {"Ni": 10.9, "P": 16.7}}, "ground_state": {"method": "r²SCAN", "program": "our DFT code", "energy_above_hull_meV_per_atom": 88, "magnetic_order": "none"}, "notes_on_the_results": {"notes": ["The remaining notes are on the crystal's structure and ground state.", "Another structure of this formula, one from Alexandria in space group P2_1/c, lies 45 meV per atom below the crystal."]}, "run_times": {"this_property": ["Our DFT code, r²SCAN single point with Bader charges (5 atoms, 1,296 k-points): 43 s on 4 vCPUs (Intel Xeon)."]}}